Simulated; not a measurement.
{"material": "HfO2 with Sr on 3.12% of the cation sites and compensating vacancies on 1.56% of the O sites, as a (001) film at -2% biaxial strain", "series": ["Fluorite oxides with 1 Sr on cation sites and 1 anion vacancy, in a cell of 32 formula units, as a (001) film at -2% strain: the host changes", "HfO2 with 1 Sr on cation sites and 1 anion vacancy, in a cell of 32 formula units, as a (001) film: the strain changes", "HfO2 with 1 X on cation sites and 1 anion vacancy, in a cell of 32 formula units, as a (001) film at -2% strain: the element X changes", "HfO2 with n Sr on cation sites and n anion vacancies, in a cell of 32 formula units, as a (001) film at -2% strain: the number n changes"], "method": "Plane-wave PAW DFT in our DFT code, with static nuclei, in a neutral periodic cell of 32 formula units, Hf31SrO63. Structures were searched with the learned potential PET-MAD, which also proposed the steps, and relaxed on r²SCAN+rVV10's forces at the k-point (¼, ¼, ¼). Values in r²SCAN, PBEsol and LDA are each relaxed again in that functional, on its own lattice, and HSE06's are single points on the r²SCAN+rVV10 structures. Energies, gaps and charges are taken on four k-points that include Γ, after a search for lower electronic states, which also tries spin in the main method, and in the others if the gap is narrow. A gap is between the last filled and the first empty level there, a defect's included. The smooth cutoff is centred at 570 eV, or 510 eV in HSE06. The film is a bulk cell with no surfaces, whose plane is held at this strain from the same composition's stress-free polar phase (positive is tensile). It can stretch and shear out of that plane. The polar phase's long axis is a, its polar and spacer layers alternate along b, and its polar axis is c. Space groups are those of the pure oxides. Each phase was tested for a plateau by relaxing its atoms further, towards 0.001 eV/Å, and then its cell if they moved, and any fall of over 0.5 meV per formula unit was kept. The cations are in one fixed quasi-random arrangement. Coordinations are Hoppe's effective ones, with their weighted bond lengths. PET-MAD tried each compensating vacancy or guest anion on each site in turn, separately in each stress-free phase. The search for the tetragonal phase leans against forms in which Hf and Zr lose their eighth bond, and of two searches for a sevenfold phase, one that keeps it whole is preferred to one that half collapses. Each rival phase is clamped to the same plane, in the lowest of the orientations that fit it best. The polar phase has the film's named orientation, and is listed again in its own lowest one, which is the fair match for its rivals. Lattices are in the first one's axes. The orientations that are tried follow the pure phase's shape and symmetry, so with dopants or vacancies an untried one can lie lower. The other methods keep the main one's orientations, which needn't be their lowest, as the functionals differ in how far they favour a denser one. A phase that wasn't found may last in an orientation that fits less well. Two cells' levels are lined up by the mean electrostatic potential at their O atoms. There is no vibrational, surface or interface energy.", "known_errors": ["The checks against measurements give mean differences, for r²SCAN+rVV10 unless another method is named. Our marks were set beforehand. A value's is in brackets, and changes between compositions or stresses have to be within 50% of their size, with 80% going the right way.", "The polar phase's lattice constants, against measured ones of HfO2 with Ce, Y or Zr and of ZrO2: 0.6% off on 16 values (mark 1%). This met our marks.", "The HSE06 gap, against a film of Hf0.5Zr0.5O2: 6% too high on 1 value (mark 10%). This met our marks.", "The tetragonal phase's energy over the monoclinic's at 0 K, against the heats of that change in hot HfO2 and ZrO2: 28% too high on 2 values (mark 30%); the change is 98% off. This missed our marks.", "Whether the dopants with which one lab found a high remanent polarisation (Y, La, Sr, Ba, Nd, Sm and Er) favour polar over monoclinic HfO2, at 6.25%, more than those with a low one (Al, Ga, In, Mg, Co and Ni): 42 of 42 pairs go the right way. This met our marks. The order within either group wasn't tested.", "Which way HfO2's phases move with more Y, Sr, Ba, Mg or Ce, against experiment: 5 of 6 go the right way. This met our marks. The wrong one is Mg's.", "Other dopants weren't checked, nor the effects of vacancies or strain.", "VASP's r²SCAN+rVV10 differs by 6% on 23 energies (of 36 meV per formula unit on average).", "In undoped crystals, on 33 energies (of 47 meV per formula unit on average), the differences from the RPA are 6% for r²SCAN+rVV10, 33% for r²SCAN, 13% for PBEsol, 35% for LDA and 50% for HSE06.", "A doped cell's stress-free phases are searched twice, the second time harder. So a lower form may remain.", "Another quasi-random arrangement of the dopants changed 84 energies between phases by 24% on average, and 28 meV per formula unit at most."], "doubts": ["Some of these results are doubtful; see the notes after them."], "energy_over_the_polar_phase_meV_per_formula_unit": {"monoclinic (P2₁/c)": {"r²SCAN+rVV10": -21.3, "r²SCAN": -36.7, "PBEsol": -35.6, "LDA": -24.1, "HSE06": -41.2, "methods_agree_on_the_sign": "yes"}, "antipolar orthorhombic (Pbca)": {"r²SCAN+rVV10": -50.5, "r²SCAN": -46.8, "PBEsol": -46.0, "LDA": -48.4, "HSE06": -56.5, "methods_agree_on_the_sign": "yes"}, "tetragonal (P4₂/nmc)": {"r²SCAN+rVV10": 49.1, "r²SCAN": 48.6, "PBEsol": 42.4, "LDA": 38.2, "HSE06": 41.4, "methods_agree_on_the_sign": "yes"}, "non-polar orthorhombic (Pbcn)": {"r²SCAN+rVV10": 46.5, "r²SCAN": 5.8, "PBEsol": 43.8, "HSE06": -20.7, "methods_agree_on_the_sign": "no among these, but there is no value in LDA"}, "best-oriented polar": {"r²SCAN+rVV10": -24.3, "r²SCAN": -23.3, "PBEsol": -23.3, "LDA": -24.5, "HSE06": -34.3, "methods_agree_on_the_sign": "yes"}}, "lowest_of_these": {"r²SCAN+rVV10": "antipolar", "r²SCAN": "antipolar", "PBEsol": "antipolar", "LDA": "antipolar", "HSE06": "antipolar"}, "changes": {"from": "HfO2 with Sr on 3.12% of the cation sites and compensating vacancies on 1.56% of the O sites, as a (001) film at 0% biaxial strain", "the monoclinic (P2₁/c) phase's energy over that of the polar phase in the film's named orientation, in meV per formula unit": {"r²SCAN+rVV10": 4.3, "r²SCAN": 3.2, "PBEsol": 5.3, "LDA": 6.5, "HSE06": 3.7, "methods_agree_on_the_sign": "yes"}, "the antipolar orthorhombic (Pbca) phase's energy over that of the polar phase in the film's named orientation, in meV per formula unit": {"r²SCAN+rVV10": -32.2, "r²SCAN": -31.1, "PBEsol": -30.9, "LDA": -32.4, "HSE06": -40.9, "methods_agree_on_the_sign": "yes"}, "the best-oriented polar phase's energy over that of the polar phase in the film's named orientation, in meV per formula unit": {"r²SCAN+rVV10": -24.3, "r²SCAN": -23.3, "PBEsol": -23.3, "LDA": -24.5, "HSE06": -34.3, "methods_agree_on_the_sign": "yes"}, "the polar phase's gap, in eV": {"r²SCAN+rVV10": 0.1, "r²SCAN": 0.1, "PBEsol": 0.07, "LDA": 0.07, "HSE06": 0.09, "methods_agree_on_the_sign": "yes"}, "the polar phase's last filled and first empty levels, in eV": {"HSE06": [0.03, 0.13]}}, "phases": {"polar orthorhombic (Pca2₁)": {"search": "PET-MAD relaxed 17 starts, of which 17 kept this phase, and r²SCAN+rVV10 refined 1.", "r²SCAN+rVV10": {"a_b_c_A": [5.138, 4.922, 5.135], "angles_deg": [90.0, 90.1, 90.0], "volume_per_cation_site_A3": 32.46, "by_element": {"Sr": {"coordination": 6.2, "bond_A": 2.418, "bader_charge_e": 1.58}, "Hf": {"coordination": 6.7, "bond_A": 2.113, "bader_charge_e": 2.72}, "O": {"coordination": 3.4, "bond_A": 2.113, "bader_charge_e": -1.36}}, "mean_anion_shifts_from_fluorite_A": {"tetragonal_along_a": 0.335, "polar_along_c": 0.297, "antipolar_along_c": 0.299}, "mean_stress_in_the_plane_GPa": -9.9, "rms_shift_from_the_pure_phase_A": 0.12}, "r²SCAN": {"a_b_c_A": [5.154, 4.935, 5.149], "angles_deg": [90.0, 90.1, 90.0]}, "PBEsol": {"a_b_c_A": [5.135, 4.922, 5.135], "angles_deg": [90.0, 90.1, 90.0]}, "LDA": {"a_b_c_A": [5.089, 4.882, 5.093], "angles_deg": [90.0, 90.1, 90.0]}, "gap_eV": {"r²SCAN+rVV10": 4.26, "r²SCAN": 4.31, "PBEsol": 3.76, "LDA": 3.71, "HSE06": 5.38}, "lowest_sites_found": [{"what": "anion vacancy", "bonded_sites": ["Hf", "Hf", "Sr"], "nearest_dopant_A": 2.0}]}, "monoclinic (P2₁/c)": {"search": "PET-MAD relaxed 20 starts, of which 20 kept this phase, and r²SCAN+rVV10 refined 3.", "r²SCAN+rVV10": {"a_b_c_A": [5.138, 4.922, 5.342], "angles_deg": [97.9, 90.0, 90.0], "volume_per_cation_site_A3": 33.46, "by_element": {"Sr": {"coordination": 5.5, "bond_A": 2.378, "bader_charge_e": 1.58}, "Hf": {"coordination": 6.6, "bond_A": 2.105, "bader_charge_e": 2.71}, "O": {"coordination": 3.3, "bond_A": 2.107, "bader_charge_e": -1.36}}, "mean_stress_in_the_plane_GPa": -9.7}, "r²SCAN": {"a_b_c_A": [5.154, 4.935, 5.372], "angles_deg": [98.0, 90.0, 90.0]}, "PBEsol": {"a_b_c_A": [5.135, 4.922, 5.357], "angles_deg": [98.2, 90.0, 90.0]}, "LDA": {"a_b_c_A": [5.089, 4.882, 5.303], "angles_deg": [98.2, 90.0, 90.0]}, "gap_eV": {"r²SCAN+rVV10": 4.4, "r²SCAN": 4.47, "PBEsol": 3.88, "LDA": 3.81, "HSE06": 5.5}, "last_filled_and_first_empty_levels'_shifts_from_the_polar_phase_eV": {"HSE06": [-0.04, 0.07]}, "lowest_sites_found": [{"what": "anion vacancy", "bonded_sites": ["Hf", "Hf", "Sr"], "nearest_dopant_A": 2.0}]}, "antipolar orthorhombic (Pbca)": {"search": "PET-MAD relaxed 17 starts, of which 17 kept this phase, and r²SCAN+rVV10 refined 1.", "r²SCAN+rVV10": {"a_b_c_A": [5.138, 4.922, 5.247], "angles_deg": [89.8, 90.0, 90.0], "volume_per_cation_site_A3": 33.18, "by_element": {"Sr": {"coordination": 6.3, "bond_A": 2.459, "bader_charge_e": 1.6}, "Hf": {"coordination": 6.7, "bond_A": 2.128, "bader_charge_e": 2.72}, "O": {"coordination": 3.4, "bond_A": 2.128, "bader_charge_e": -1.37}}, "mean_stress_in_the_plane_GPa": -0.2}, "r²SCAN": {"a_b_c_A": [5.154, 4.935, 5.259], "angles_deg": [89.8, 90.1, 90.0]}, "PBEsol": {"a_b_c_A": [5.135, 4.922, 5.245], "angles_deg": [89.8, 90.0, 90.0]}, "LDA": {"a_b_c_A": [5.089, 4.882, 5.198], "angles_deg": [89.8, 89.9, 90.0]}, "gap_eV": {"r²SCAN+rVV10": 4.74, "r²SCAN": 4.74, "PBEsol": 4.15, "LDA": 4.03, "HSE06": 5.88}, "last_filled_and_first_empty_levels'_shifts_from_the_polar_phase_eV": {"HSE06": [-0.1, 0.39]}, "lowest_sites_found": [{"what": "anion vacancy", "bonded_sites": ["Hf", "Hf", "Sr"], "nearest_dopant_A": 2.0}]}, "tetragonal (P4₂/nmc)": {"search": "PET-MAD relaxed 18 starts, of which 18 kept this phase, and r²SCAN+rVV10 refined 2.", "r²SCAN+rVV10": {"a_b_c_A": [5.138, 4.922, 5.148], "angles_deg": [91.2, 90.1, 90.0], "volume_per_cation_site_A3": 32.54, "by_element": {"Sr": {"coordination": 7.9, "bond_A": 2.509, "bader_charge_e": 1.6}, "Hf": {"coordination": 6.7, "bond_A": 2.117, "bader_charge_e": 2.73}, "O": {"coordination": 3.4, "bond_A": 2.121, "bader_charge_e": -1.37}}, "mean_stress_in_the_plane_GPa": -9.5, "rms_shift_from_the_pure_phase_A": 0.37, "share_of_Hf_and_Zr_with_eight_bonds_of_those_that_vacancies_allow": 0.33}, "r²SCAN": {"a_b_c_A": [5.154, 4.935, 5.162], "angles_deg": [91.2, 90.2, 90.0]}, "PBEsol": {"a_b_c_A": [5.135, 4.922, 5.146], "angles_deg": [91.2, 90.2, 90.0]}, "LDA": {"a_b_c_A": [5.089, 4.882, 5.095], "angles_deg": [91.2, 90.1, 90.0]}, "gap_eV": {"r²SCAN+rVV10": 4.82, "r²SCAN": 4.83, "PBEsol": 4.25, "LDA": 4.17, "HSE06": 5.99}, "last_filled_and_first_empty_levels'_shifts_from_the_polar_phase_eV": {"HSE06": [0.08, 0.69]}, "lowest_sites_found": [{"what": "anion vacancy", "bonded_sites": ["Hf", "Hf", "Hf", "Sr"], "nearest_dopant_A": 2.0}]}, "non-polar orthorhombic (Pbcn)": {"search": "PET-MAD relaxed 17 starts, of which 17 kept this phase, and r²SCAN+rVV10 refined 2.", "r²SCAN+rVV10": {"a_b_c_A": [5.138, 4.922, 5.684], "angles_deg": [90.1, 89.6, 90.0], "volume_per_cation_site_A3": 35.94, "by_element": {"Sr": {"coordination": 5.9, "bond_A": 2.444, "bader_charge_e": 1.6}, "Hf": {"coordination": 5.7, "bond_A": 2.073, "bader_charge_e": 2.73}, "O": {"coordination": 2.9, "bond_A": 2.075, "bader_charge_e": -1.37}}, "mean_stress_in_the_plane_GPa": -3.0}, "r²SCAN": {"a_b_c_A": [5.154, 4.935, 5.743]}, "PBEsol": {"a_b_c_A": [5.135, 4.922, 5.693], "angles_deg": [90.1, 89.5, 90.0]}, "gap_eV": {"r²SCAN+rVV10": 4.22, "r²SCAN": 4.19, "PBEsol": 3.8, "HSE06": 5.33}, "last_filled_and_first_empty_levels'_shifts_from_the_polar_phase_eV": {"HSE06": [-0.23, -0.29]}, "lowest_sites_found": [{"what": "anion vacancy", "bonded_sites": ["Hf", "Hf", "Sr"], "nearest_dopant_A": 2.0}]}, "best-oriented polar": {"search": "PET-MAD relaxed 18 starts, of which 18 kept this phase, and r²SCAN+rVV10 refined 1.", "r²SCAN+rVV10": {"a_b_c_A": [5.138, 4.922, 5.263], "volume_per_cation_site_A3": 33.28, "by_element": {"Sr": {"coordination": 6.2, "bond_A": 2.434, "bader_charge_e": 1.59}, "Hf": {"coordination": 6.6, "bond_A": 2.126, "bader_charge_e": 2.72}, "O": {"coordination": 3.4, "bond_A": 2.127, "bader_charge_e": -1.37}}, "mean_stress_in_the_plane_GPa": -0.9}, "r²SCAN": {"a_b_c_A": [5.154, 4.935, 5.279]}, "PBEsol": {"a_b_c_A": [5.135, 4.922, 5.26]}, "LDA": {"a_b_c_A": [5.089, 4.882, 5.213], "angles_deg": [89.9, 90.1, 90.0]}, "gap_eV": {"r²SCAN+rVV10": 4.23, "r²SCAN": 4.28, "PBEsol": 3.74, "LDA": 3.69, "HSE06": 5.35}, "last_filled_and_first_empty_levels'_shifts_from_the_polar_phase_eV": {"HSE06": [-0.04, -0.07]}}}, "r²SCAN+rVV10_structure_of_the_polar_phase": {"cell_A": [[10.277, 0.0, 0.0], [0.0, 9.844, 0.0], [-0.02, 0.002, 10.269]], "fractional_positions": {"Sr": "0.9991 0.9818 0.9997", "Hf": "0.0196 0.0113 0.4971; 0.9863 0.2400 0.2462; 0.9855 0.2410 0.7492; 0.0168 0.5171 0.0017; 0.0192 0.5065 0.4974; 0.9838 0.7395 0.2577; 0.9893 0.7337 0.7313; 0.2334 0.0135 0.2517; 0.2335 0.0121 0.7510; 0.2616 0.2373 0.9986; 0.2680 0.2404 0.4997; 0.2340 0.5117 0.2489; 0.2347 0.5088 0.7520; 0.2715 0.7437 0.9995; 0.2716 0.7431 0.5010; 0.5192 0.0132 0.9995; 0.5194 0.0127 0.4994; 0.4824 0.2414 0.2491; 0.4836 0.2403 0.7497; 0.5114 0.5059 0.0012; 0.5179 0.5098 0.5020; 0.4818 0.7427 0.2525; 0.4849 0.7423 0.7503; 0.7358 0.0157 0.2470; 0.7365 0.0141 0.7459; 0.7686 0.2437 0.9992; 0.7700 0.2413 0.4987; 0.7331 0.5075 0.2537; 0.7350 0.5094 0.7545; 0.7479 0.7363 0.0118; 0.7649 0.7423 0.5030", "O": "0.1326 0.1494 0.1281; 0.1225 0.1519 0.3756; 0.1303 0.1480 0.6217; 0.1271 0.1590 0.8677; 0.0648 0.4187 0.1811; 0.1875 0.4133 0.4313; 0.0667 0.4156 0.6809; 0.1864 0.4198 0.9374; 0.1284 0.6583 0.1240; 0.1226 0.6481 0.3758; 0.1343 0.6467 0.6212; 0.1151 0.6543 0.8725; 0.0657 0.9151 0.2224; 0.1934 0.9193 0.4474; 0.0610 0.9161 0.6926; 0.1988 0.9075 0.9240; 0.3824 0.1031 0.1223; 0.3726 0.1038 0.3748; 0.3826 0.1042 0.6242; 0.3729 0.1015 0.8742; 0.3151 0.3392 0.1843; 0.4376 0.3380 0.4344; 0.3161 0.3394 0.6825; 0.4336 0.3371 0.9311; 0.3802 0.6032 0.1269; 0.3712 0.6034 0.3757; 0.3828 0.6031 0.6262; 0.3685 0.6052 0.8753; 0.3177 0.8412 0.1824; 0.4391 0.8396 0.4320; 0.3177 0.8381 0.6832; 0.4485 0.8357 0.9362; 0.6287 0.1508 0.1233; 0.6223 0.1489 0.3726; 0.6315 0.1508 0.6229; 0.6189 0.1473 0.8744; 0.5648 0.4121 0.1830; 0.6858 0.4132 0.4334; 0.5679 0.4148 0.6869; 0.6861 0.4186 0.9356; 0.6251 0.6443 0.1314; 0.6193 0.6494 0.3785; 0.6334 0.6476 0.6296; 0.6154 0.6453 0.8785; 0.5735 0.9085 0.1772; 0.6888 0.9140 0.4305; 0.5677 0.9136 0.6815; 0.7084 0.9162 0.9324; 0.8721 0.1156 0.1297; 0.8735 0.1020 0.3743; 0.8823 0.1036 0.6212; 0.8624 0.1202 0.8653; 0.8183 0.3454 0.1803; 0.9362 0.3386 0.4288; 0.8157 0.3418 0.6774; 0.9302 0.3558 0.9225; 0.8757 0.6060 0.1252; 0.8686 0.6043 0.3766; 0.8810 0.5984 0.6241; 0.8721 0.6443 0.8801; 0.8268 0.8471 0.1687; 0.9388 0.8315 0.4461; 0.8182 0.8387 0.6859"}}, "notes_on_the_results": {"doubts": ["The cell that is listed as tetragonal is so only on average. It has distorted with the cell's own period, and only 33% of the Hf and Zr that could have eight bonds keep them. An undistorted tetragonal phase would lie higher.", "In LDA, the Pbcn phase relaxed to a structure nearer to the polar phase. It ended 0.11 Å rms from the pure polar phase, with 0 atoms over 0.7 Å from its sites, and 6% of the way to the antipolar phase."]}, "run_times": ["one phase's search with PET-MAD, and its r²SCAN+rVV10 relaxations in our DFT code, 10 runs (95 atoms): 397 to 3,605 s each on 4 vCPUs (AMD EPYC).", "tighter r²SCAN+rVV10 relaxations of the phases in our DFT code, 7 runs (95 atoms): 63 to 292 s each on 8 vCPUs (AMD EPYC, Intel Xeon).", "one phase's r²SCAN+rVV10 relaxations in our DFT code as a clamped film, with starts and steps from PET-MAD, 6 runs (95 atoms): 171 to 736 s each on 8 vCPUs (AMD EPYC, Intel Xeon).", "r²SCAN+rVV10 single points in our DFT code, with a search for lower electronic states and Bader charges (95 atoms): 3,647 s on 8 vCPUs (Intel Xeon).", "the phases, bands and saddle relaxed again in r²SCAN, in our DFT code, with steps from PET-MAD (95 atoms): 2,382 s on 8 vCPUs (Intel Xeon).", "tighter r²SCAN relaxations of the phases in our DFT code (95 atoms): 488 s on 8 vCPUs (AMD EPYC).", "r²SCAN single points in our DFT code, with a search for lower electronic states (95 atoms): 1,106 s on 8 vCPUs (Intel Xeon).", "the phases, bands and saddle relaxed again in PBEsol, in our DFT code, with steps from PET-MAD (95 atoms): 3,875 s on 8 vCPUs (Intel Xeon).", "tighter PBEsol relaxations of the phases in our DFT code (95 atoms): 519 s on 8 vCPUs (Intel Xeon).", "PBEsol single points in our DFT code, with a search for lower electronic states (95 atoms): 233 s on 8 vCPUs (AMD EPYC).", "the phases, bands and saddle relaxed again in LDA, in our DFT code, with steps from PET-MAD (95 atoms): 4,300 s on 8 vCPUs (Intel Xeon).", "tighter LDA relaxations of the phases in our DFT code (95 atoms): 283 s on 8 vCPUs (AMD EPYC).", "LDA single points in our DFT code, with a search for lower electronic states (95 atoms): 238 s on 8 vCPUs (AMD EPYC).", "HSE06 single points in our DFT code, with a search for lower electronic states (95 atoms): 5,947 s on 16 vCPUs (Intel Xeon)."]}